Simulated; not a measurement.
{"formula": "SrAl2S4", "space_group": "Fddd", "property": "large polarons", "method": {"name": "r²SCAN, by Fröhlich's model and Feynman's solution of it, from the band masses, the Born charges and the vibrations at Γ", "program": "dft", "known_error": "In our tests on six simple semiconductors and halides, the electrons' coupling lay within 20% of the value that follows from measurements in five (listed by Devreese, arXiv:cond-mat/0004497) and was half of it in CuCl (whose measured phonon we took from memory), and holes, edges of d or f bands and compounds of Pb, Bi or Po weren't tested."}, "notes": ["Masses are in electron masses, at the polar phonons' energy from each band edge, and α is the Fröhlich coupling. The model leaves out short-range forces, which can trap a carrier whatever its α.", "Here k is in the reciprocal vectors of the cell that is given.", "The remaining notes are on the crystal's structure and ground state.", "The gap in r²SCAN is typically 20 to 30% too narrow, by our tests."], "values": {"electron_frohlich_coupling": 1.92, "electron_polaron_binding_meV": 73, "electron_polaron_mass_m_e": 1.1, "hole_frohlich_coupling": 2.36, "hole_polaron_binding_meV": 92, "hole_polaron_mass_m_e": 2.0, "mean_longitudinal_polar_phonon_meV": 37}, "structure": {"origin_choice": 2, "cell": {"a": 12.174, "b": 20.55, "c": 21.04}, "sites": [["Sr", "8a", 0.125, 0.125, 0.125], ["Sr", "8b", 0.125, 0.125, 0.625], ["Sr", "16g", 0.125, 0.125, 0.3736], ["Al", "32h", 0.084, 0.303, 0.2499], ["Al", "32h", 0.1219, 0.2627, 0.7504], ["S", "32h", 0.0007, 0, 0.9189], ["S", "32h", 0.0009, 0.2503, 0.6693], ["S", "32h", 0.0097, 0.3459, 0.4992], ["S", "32h", 0.014, 0.0747, 0.7507]], "relaxed_in": "r²SCAN", "starting_structure": "a calculated one from the Materials Project"}, "ground_state": {"method": "r²SCAN", "program": "dft", "energy_above_hull_meV_per_atom": 0, "magnetic_order": "none"}, "notes_on_the_results": {"notes": ["ε∞ is 4.26 and ε₀ is 7.89, and 1/ε∞ − 1/ε₀, as a mean over directions, is 0.108. The longitudinal polar modes that screen most lie between 16 and 64 meV. One mean stands for them only roughly.", "Electrons, at Γ: the conductivity mass is 0.72, and α uses ⟨√m⟩² = 0.78. Summed over the polar modes, α is 1.92, and with a mean phonon of 37 meV the length √(ħ/2mω) is 11.5 Å. The polaron is bound by 72.6 meV, and its mass is 1.1. By direction and band, the masses run from about 0.46 to 1.8 or more, so one mass stands for them only roughly.", "Holes, at the zone-boundary point k = (0, 1, 0): the conductivity mass is 1.1, and α uses ⟨√m⟩² = 1.2, over 2 bands. Summed over the polar modes, α is 2.36, and with a mean phonon of 38 meV the length √(ħ/2mω) is 9.1 Å. The polaron is bound by 92.1 meV, and its mass is 2.0. With the band's anisotropy, the coupling is taken to add to the polaron's mass as α = 2.94 would in a round band. The bands' mixing, which is left out, would make the polaron heavier. By direction and band, the masses run from about 0.52 to 3.5 or more, so one mass stands for them only roughly."]}, "run_times": {"this_property": ["r²SCAN DFPT Γ-point phonons, permittivity and Born charges with their ground state (56 atoms, 2×2×2 k-mesh, further k-points of its own for the field's response): 3.5 min on 16 vCPUs (AMD EPYC).", "r²SCAN single point with band energies, 2 runs (56 atoms, 2×2×2 k-mesh, bands at 56 k-points): 68 to 70 s each on 16 vCPUs (AMD EPYC).", "Together these used 93 vCPU-minutes."]}}